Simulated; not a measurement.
{"formula": "AlV3O9", "space_group": "C2/c", "property": "Seebeck coefficient against doping and temperature", "of": {"carriers": "holes"}, "method": {"name": "Boltzmann equation at a constant relaxation time, on r²SCAN's bands with spin–orbit coupling", "program": "The DFT code and BoltzTraP2 26.3.1", "known_error": "In our only tests with gaps over 1 eV in r²SCAN, on three oxides and TiCoSb, whose gaps reach 2.2 eV, it fell short of all 14 measured coefficients, typically by a third."}, "notes": ["BoltzTraP2 interpolated the bands from 124 k-points that symmetry leaves distinct, and misses further points near the edges by about 3 meV.", "Each mass is that of one parabolic band with as many holes and the same conductivity or Seebeck coefficient.", "The values without an axis are for grains of all orientations side by side. In so low a symmetry the axes are the conductivity's principal ones, which are found anew at each doping and temperature.", "While one sign of carrier conducts, the coefficient depends on how the relaxation time changes with energy, and not on its length. The second set of values has scattering in proportion to the density of states, which in doped crystals missed measurements by more, nearly always falling short, and sometimes had the wrong sign.", "Doping only moves the Fermi level in the static crystal's bands, which is crude at 10²¹ per cm³. Phonon drag and polarons are left out, and whether the crystal can be so doped or so heated isn't calculated.", "The remaining notes are on the crystal's structure and ground state.", "In our tests on thirteen oxides of pentavalent V, the gap in r²SCAN was from 13% narrower than the measured one to 30% wider, and more often wider."], "caution": "Some of these results are doubtful; see the notes after them.", "structure": {"cell": {"a": 13.834, "b": 6.854, "c": 9.838, "beta": 125.85}, "sites": [["Al", "4c", 0.25, 0.25, 0], ["V", "4e", 0, 0.4858, 0.25], ["V", "8f", 0.1248, 0.1031, 0.1823], ["O", "4a", 0, 0, 0], ["O", "8f", 0.0734, 0.3337, 0.1939], ["O", "8f", 0.1033, 0.3762, 0.9076], ["O", "8f", 0.1693, 0.0355, 0.8476], ["O", "8f", 0.2333, 0.1294, 0.1586]], "relaxed_in": "r²SCAN", "starting_structure": "a calculated one from the Alexandria database"}, "values": {"net_doping_per_cm3": [1e+18, 1e+19, 1e+20, 1e+21], "seebeck_coefficient_microvolt_per_K": {"300 K": [754, 556, 357, 152], "600 K": [789, 590, 391, 190], "900 K": [816, 618, 420, 220]}, "seebeck_coefficient_with_scattering_by_density_of_states_microvolt_per_K": {"300 K": [737, 539, 343, 156], "600 K": [794, 596, 398, 199], "900 K": [819, 620, 422, 222]}, "seebeck_coefficient_by_axis_microvolt_per_K": {"best conducting": {"300 K": [761, 562, 364, 157], "600 K": [789, 590, 391, 188], "900 K": [810, 612, 413, 212]}, "second": {"300 K": [714, 516, 318, 125], "600 K": [786, 588, 390, 197], "900 K": [842, 643, 446, 252]}, "third": {"300 K": [732, 533, 334, 126], "600 K": [791, 593, 395, 201], "900 K": [854, 656, 458, 266]}}, "conductivity_over_relaxation_time_1e18_per_ohm_m_s": {"300 K": [0.0041, 0.041, 0.4, 3.7], "600 K": [0.003, 0.03, 0.3, 2.7], "900 K": [0.0024, 0.024, 0.24, 2.2]}, "conductivity_over_relaxation_time_by_axis_1e18_per_ohm_m_s": {"best conducting": {"300 K": [0.0099, 0.099, 0.99, 9.5], "600 K": [0.0075, 0.075, 0.75, 7.0], "900 K": [0.0059, 0.059, 0.59, 5.5]}, "second": {"300 K": [0.0012, 0.012, 0.11, 0.88], "600 K": [0.00073, 0.0073, 0.072, 0.65], "900 K": [0.00062, 0.0062, 0.062, 0.58]}, "third": {"300 K": [0.001, 0.01, 0.1, 0.87], "600 K": [0.00068, 0.0068, 0.067, 0.61], "900 K": [0.0006, 0.006, 0.06, 0.57]}}, "fermi_level_below_the_valence_band_top_eV": {"300 K": [-0.17, -0.11, -0.05, 0.02], "600 K": [-0.39, -0.27, -0.15, -0.02], "900 K": [-0.62, -0.44, -0.26, -0.07]}, "conductivity_mass_in_electron_masses": {"300 K": [7.0, 7.0, 7.0, 7.5], "600 K": [9.4, 9.4, 9.5, 10], "900 K": [12, 12, 12, 13]}, "seebeck_mass_in_electron_masses": {"300 K": [7.5, 7.5, 7.4, 6.2], "600 K": [4.9, 4.9, 4.9, 4.4], "900 K": [4.1, 4.1, 4.0, 3.8]}, "highest_power_factor_over_relaxation_time_1e10_W_per_m_K2_s": {"300 K": 9.3, "600 K": 9.9, "900 K": 11}, "doping_at_that_power_factor_per_cm3": {"300 K": 6e+20, "600 K": 9e+20, "900 K": 1e+21}, "seebeck_coefficient_at_that_power_factor_microvolt_per_K": {"300 K": 195, "600 K": 196, "900 K": 220}, "gap_of_these_bands_eV": 2.74}, "ground_state": {"method": "r²SCAN", "program": "dft", "energy_above_hull_meV_per_atom": 7, "magnetic_order": "none"}, "notes_on_the_results": {"notes": ["The holes are so heavy that they may hop rather than move in bands, which the calculation assumes.", "The bands have a gap of 2.74 eV, against a gap of 2.74 eV without spin–orbit coupling.", "Within 0.3 eV of their top, the valence bands have maxima at Γ (one valley), at Γ (one valley, 0.16 eV lower) and at a point near k = (0.35, 0.12, 0.03) (2 valleys, 0.28 eV lower). Here k is in the reciprocal axes of the conventional cell. Valleys with a barrier of under 15 meV between them count as one.", "The highest power factor is sought among the dopings of 10¹⁷ to 10²¹ per cm³ that give the coefficient the carriers' own sign, and leave the Fermi level within 0.5 eV of the gap. At 900 K it is still rising at one of those limits."]}, "run_times": {"this_property": ["r²SCAN+SOC single point with band energies, 2 runs (26 atoms, 30 k-points): 27 s (bands at 35 k-points) and 79 s (bands at 125 k-points) on 16 vCPUs (AMD EPYC).", "BoltzTraP2, band interpolation and Boltzmann transport (26 atoms, 23 bands, 124 irreducible k-points): 6 s on 4 vCPUs (AMD EPYC).", "BoltzTraP2, band interpolation and search for valleys (26 atoms, 23 bands, 124 irreducible k-points): 3 s on 4 vCPUs (AMD EPYC).", "Together these used 29 vCPU-minutes."]}}